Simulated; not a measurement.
{"formula": "C9H10BrNO4S", "space_group": "P-1", "property": "band gap under pressure", "method": {"name": "r²SCAN+rVV10, from cells of slightly less and more volume with the shape and atoms relaxed, at 0 K", "program": "dft", "known_error": "In our tests of r²SCAN on nine mostly stiff crystals without moments, the gap's dE/d ln V was on average 1.0 eV from the measured one and its dE/dP 7 meV per GPa, though a soft crystal's error per GPa can be many times that."}, "notes": ["Its molecules, chains or layers are only weakly bound to one another, so the modulus, and any slope per GPa, is rough.", "The remaining notes are on the crystal's structure and ground state.", "In a crystal of molecules, the gap in r²SCAN+rVV10 was typically 35 to 45% narrower than by G₀W₀ in our tests."], "values": {"gap_slope_with_pressure_meV_per_GPa": -167, "gap_slope_with_log_volume_eV": 1.97, "least_direct_gap_slope_with_log_volume_eV": 1.65, "hydrostatic_bulk_modulus_GPa": 11.8}, "structure": {"cell": {"a": 5.954, "b": 6.741, "c": 13.806, "alpha": 85.89, "beta": 80.3, "gamma": 84.91}, "sites": [["C", "2i", 0.0281, 0.1711, 0.1416], ["C", "2i", 0.0599, 0.8433, 0.2208], ["C", "2i", 0.137, 0.0336, 0.2014], ["C", "2i", 0.1226, 0.2125, 0.8194], ["C", "2i", 0.158, 0.8848, 0.8957], ["C", "2i", 0.1853, 0.3301, 0.5612], ["C", "2i", 0.2344, 0.0745, 0.8781], ["C", "2i", 0.299, 0.2287, 0.4702], ["C", "2i", 0.3707, 0.7844, 0.6511], ["H", "2i", 0.0846, 0.3201, 0.1268], ["H", "2i", 0.0824, 0.8566, 0.4353], ["H", "2i", 0.1792, 0.3614, 0.8044], ["H", "2i", 0.1927, 0.4905, 0.5462], ["H", "2i", 0.2773, 0.0755, 0.2343], ["H", "2i", 0.1939, 0.7546, 0.6519], ["H", "2i", 0.2885, 0.2862, 0.6192], ["H", "2i", 0.3791, 0.1144, 0.9086], ["H", "2i", 0.3895, 0.9437, 0.6515], ["H", "2i", 0.436, 0.7064, 0.7138], ["O", "2i", 0.1396, 0.4765, 0.2856], ["O", "2i", 0.2173, 0.1013, 0.4324], ["O", "2i", 0.4173, 0.7247, 0.3002], ["O", "2i", 0.5026, 0.2955, 0.438], ["N", "2i", 0.0509, 0.7211, 0.4137], ["S", "2i", 0.1861, 0.6754, 0.3038], ["Br", "2i", 0.3178, 0.6913, 0.9711]], "relaxed_in": "r²SCAN+rVV10", "starting_structure": "a measured one from the Crystallography Open Database"}, "ground_state": {"method": "r²SCAN+rVV10", "program": "dft", "energy_above_hull_meV_per_atom": 276, "band_gap_eV": 3.89, "magnetic_order": "none"}, "notes_on_the_results": {"notes": ["With 2% less and more volume (steps of 0.02 in ln V), and the shape and atoms relaxed, the pressure changes by +0.25 and −0.22 GPa, which is a bulk modulus of 11.8 GPa. Each 1% of volume changes a by 0.23%, b by 0.50% and c by 0.23%, and the angles too.", "The r²SCAN+rVV10 gap changes by −39 meV when squeezed and by +40 meV when stretched, so dE/d ln V is 1.97 eV and dE/dP is −166.9 meV per GPa.", "The least direct gap changes by −33 meV when squeezed and by +34 meV when stretched, so its dE/d ln V is 1.65 eV and its dE/dP is −140.5 meV per GPa.", "The remaining notes are on the crystal's structure and ground state.", "Its volume ends 6% smaller than in the measured structure from which it began. The calculation leaves out thermal and zero-point expansion."]}, "run_times": {"this_property": ["r²SCAN+rVV10 relaxation in a fixed cell, 11 runs (52 atoms, 80 k-points): from 35 s (1 step) to 4.0 min (12 steps) on 16 vCPUs, summing to 22 min.", "r²SCAN+rVV10 single point with band energies, 3 runs (52 atoms, 24 k-points, bands at 61 k-points): 33 to 41 s each on 16 vCPUs (Intel Xeon), summing to 1.9 min.", "Together these used 6.3 vCPU-hours."]}}